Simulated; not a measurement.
{"material": "Cmcm Hf₃AlN(001) on P6₃/mmc Ho(10-11)", "family": "joints between two conductors", "design": {"substrate": "Ho", "film": "Hf3AlN", "fit": 1}, "method": "One abrupt interface between two stoichiometric slabs in vacuum, at 0 K, with the film strained to the substrate. Indices are on the axes of each space group's standard setting. Each crystal was relaxed beforehand in r²SCAN+rVV10 in VASP. The learned potential PET-MAD ranked its faces and endings, and with D3 chose the arrangement, and but for magnetic metals and some other magnets set the film's thinning and inner displacements and each slab's far face, which DFT holds as they are. r²SCAN+rVV10 in our DFT code (PAW, 480 eV, dipole correction) relaxed up to 6 Å on each side of the interface, and the same atoms of each slab alone, for up to three pairs of endings. The values are those of the pair with the highest work of separation less the cost of its two cuts, which is the potential's less what the bare slabs gain in DFT.", "check_against_measurements": {"summary": "The works were compared with published values for 30 pairs. The 6 pairs of solid elements, whose values rest on estimated surface energies, were 0.27 J/m² off (root mean square), but the 24 of a metal on a carbide, nitride or boride, mostly measured as liquid drops and then raised by 28% (the median by which the solid metals' calculated surface energies exceed their liquids' measured surface tensions), were 1.3 J/m² too high on average, and their differences hardly beat predicting none (1.15 against 1.26 J/m²). The work functions of 41 faces, nearly all of elements, were 0.31 eV off, and 0.11 eV too low on average. Works between other compounds, and the distance, are unchecked. About a fifth of the library was added after this comparison: most of its magnets, ordered alloys and semimetals, every crystal of over 24 atoms, and those with Pr, Nd or a noble gas.", "properties": {"work of separation": {"bar": "missed, with an error in a change of 1.18 J/m², against a bar of 0.45 and 1.44 for predicting no change", "least_change_taken_as_resolved": "1.45 J/m²"}, "contact potential": {"bar": "missed, with an error in a change of 0.41 eV, against a bar of 0.30 and 0.82 for predicting no change", "least_change_taken_as_resolved": "0.45 eV"}}}, "known_limit": "Where our DFT code holds a lanthanide's 4f shell in the core, it uses pslibrary's PAW files with an added f projector. That projector was set by agreement with VASP, so a repeat in VASP isn't wholly independent.", "warnings": ["The 4f electrons of Ho are held in the core, as for a trivalent atom, by pslibrary's PAW files with an added f projector that was set by agreement with VASP.", "Nothing tests how far the two crystals would react in time, or whether this interface could be grown. Other faces, endings or oxygen contents can give very different values."], "caution": "Some of these results are doubtful; see the notes after them.", "substrate": {"formula": "Ho", "space_group": "P6_3/mmc", "lattice_lengths_A": [3.595, 3.595, 5.544], "face": "(10-11)", "cells_in_the_ending": 1, "outer_planes_before_relaxing": "Ho, Ho at 0.5 Å, Ho at 2.7 Å", "bare_work_function_eV": 3.29}, "film": {"formula": "Hf3AlN", "space_group": "Cmcm", "lattice_lengths_A": [3.295, 11.325, 8.834], "face": "(001)", "cells_in_the_ending": 1, "outer_planes_before_relaxing": "Hf, N at 0.4 Å, Hf at 0.7 Å, HfAl at 2.6 Å", "on_the_relaxed_bare_face": "each element's outermost atom lies at a depth of 0.0 Å for Hf, 0.2 Å for N and 2.5 Å for Al", "note": "The lattice lengths are the unstrained crystal's, and the bare levels the strained film's.", "bare_work_function_eV": 3.71}, "fit": "6 cells of Hf₃AlN(001) on 5 of Ho(10-11), with [100] along [2-1-1-3], in 114.3 Å² and 140 atoms; the film is strained by +1.8% and +0.2% in the plane and −0.4% along its normal", "values": {"work_of_separation_J_per_m2": 2.79, "shortest_distance_across_A": 2.43, "contact_potential_eV": 0.42}, "standard_errors": {"work_of_separation_J_per_m2": 0.01, "contact_potential_eV": 0.14, "shortest_distance_across_A": 0.27}, "definitions": {"work_of_separation_J_per_m2": "The energy to part the interface into two relaxed slabs, with the film still strained.", "shortest_distance_across_A": "The shortest distance between an atom of the substrate and one of the film.", "contact_potential_eV": "The film's work function less the substrate's, on the bare faces that join.", "standard_errors": "Rough allowances for tied endings, a field in a slab, charge in r²SCAN's bands or a semimetal's gap on the k-mesh. They aren't statistical, and leave out the method's own error."}, "search": ["the learned potential PET-MAD, with D3's dispersion, relaxed 32 placings of 2 pairs of endings, and has a work of separation of 2.87 J/m² for this one", "Ho ends, before relaxing and in one cell of its face, in Ho, Ho at 0.5 Å, Ho at 2.7 Å", "Hf₃AlN ends, before relaxing and in one cell of its face, in Hf, N at 0.4 Å, Hf at 0.7 Å, HfAl at 2.6 Å", "the potential has no spin, and was given Y in place of Ho"], "other_endings": ["in the same DFT with Hf₃AlN ending in HfAl, Hf at 1.8 Å, N at 2.2 Å, Hf at 2.6 Å, which ranks 0.01 J/m² behind: contact potential +0.69 eV and work of separation 2.77 J/m², with a bare work function of 3.98 eV for Hf₃AlN and Al–Ho nearest across (its joined cell's furthest atom, of Ho, moved 0.58 Å)", "another pair of endings ties with the first, in this ranking or in the potential's alone, so its values could have come first"], "bonding": "shortest distance across 2.43 Å (N–Ho, the film's atom first); contacts within 1.17 times their covalent radii and 0.7 Å of both atoms' shortest: N–Ho 5.3 per nm² at 2.43–2.54 Å, Hf–Ho 12.3 per nm² at 3.12–3.73 Å", "structure": {"cell_A": [[1.797, 6.358, 0.0], [-16.176, 6.358, 0.0], [0.0, 0.0, 38.4]], "symbols": "Ho Ho Ho Ho Ho Ho Ho Ho Ho Ho Ho Ho Ho Ho Ho Ho Ho Ho Ho Ho Ho Ho Ho Ho Ho Ho Ho Ho Ho Ho Ho Ho Ho Ho Ho Ho Ho Ho Ho Ho Ho Ho Ho Ho Ho Ho Ho Ho Ho Ho Hf Al Hf N Hf Hf Al Hf N Hf Hf Al Hf N Hf Hf Al Hf N Hf Hf Al Hf N Hf Hf Al Hf N Hf Hf Al Hf N Hf Hf Al Hf N Hf Hf Al Hf N Hf Hf Al Hf N Hf Hf Al Hf N Hf Hf Al Hf N Hf Hf Al Hf N Hf Hf Al Hf N Hf Hf Al Hf N Hf Hf Al Hf N Hf Hf Al Hf N Hf Hf Al Hf N Hf", "substrate_atoms": 50, "positions_from_the_learned_potential_A": [[-12.58, 7.37, 6.63], [-12.58, 10.78, 7.07], [-10.78, 8.85, 9.26], [-12.58, 5.91, 9.74], [-12.58, 10.37, 12.1], [-10.78, 7.44, 12.55], [-12.58, 5.48, 14.85], [-12.51, 8.87, 15.08], [-10.79, 7.52, 18.09], [-9.95, 10.77, 18.19], [-8.98, 7.37, 6.63], [-10.79, 4.43, 7.07], [-7.19, 8.85, 9.26], [-8.99, 5.91, 9.74], [-8.99, 10.37, 12.1], [-7.19, 7.44, 12.55], [-9.06, 5.48, 14.88], [-8.97, 8.89, 15.26], [-7.47, 6.75, 17.66], [-8.55, 3.58, 17.89], [-5.39, 7.37, 6.63], [-7.19, 4.43, 7.07], [-5.39, 2.49, 9.26], [-5.39, 5.91, 9.74], [-7.19, 4.01, 12.1], [-3.59, 7.44, 12.55], [-5.42, 5.54, 14.85], [-5.33, 8.94, 15.18], [-4.05, 7.34, 18.01], [-5.19, 4.24, 18.1], [0.0, 1.01, 6.63], [-0.0, 4.43, 7.07], [-14.38, 8.85, 9.26], [-14.38, 12.27, 9.74], [0.0, 4.01, 12.1], [-14.38, 7.44, 12.55], [-14.44, 11.92, 14.98], [0.08, 2.61, 15.38], [-14.18, 6.87, 17.62], [-13.25, 10.03, 17.84], [-1.79, 7.37, 6.63], [-3.6, 4.43, 7.07], [-1.8, 2.49, 9.26], [-1.8, 5.91, 9.74], [-3.59, 4.01, 12.1], [-1.8, 1.08, 12.55], [-1.86, 5.55, 15.04], [-3.51, 2.56, 15.45], [-1.47, 1.37, 18.47], [-0.59, 4.57, 18.47], [1.11, 4.14, 31.55], [-13.22, 8.25, 31.77], [-11.43, 9.46, 29.84], [-9.54, 10.64, 29.44], [-14.57, 8.64, 29.1], [-10.92, 7.59, 27.28], [-12.72, 9.83, 27.26], [-14.58, 8.65, 25.45], [-9.56, 10.64, 25.08], [-11.43, 9.46, 24.71], [1.14, 4.13, 22.93], [-13.23, 8.25, 22.82], [-11.47, 9.47, 20.86], [-9.58, 10.66, 20.64], [-14.74, 8.69, 20.33], [-9.97, 7.32, 31.55], [-8.12, 5.07, 31.77], [-6.34, 6.28, 29.84], [-4.45, 7.46, 29.44], [-9.48, 5.46, 29.1], [-5.83, 4.42, 27.28], [-7.63, 6.65, 27.26], [-9.49, 5.47, 25.45], [-4.47, 7.46, 25.08], [-6.34, 6.28, 24.73], [-10.04, 7.35, 22.85], [-8.09, 5.07, 22.77], [-6.2, 6.26, 20.72], [-4.29, 7.42, 20.59], [-9.51, 5.49, 20.34], [0.21, 0.96, 31.55], [-12.32, 11.43, 31.77], [-12.33, 6.28, 29.84], [-10.44, 7.46, 29.44], [-13.67, 11.82, 29.1], [-10.02, 10.77, 27.28], [-13.62, 6.65, 27.26], [-13.69, 11.82, 25.45], [-10.46, 7.46, 25.08], [-12.32, 6.28, 24.71], [0.24, 0.96, 22.93], [-12.33, 11.44, 22.82], [-12.36, 6.3, 20.86], [-10.47, 7.47, 20.61], [-13.83, 11.87, 20.35], [-4.88, 4.14, 31.55], [-3.03, 1.89, 31.77], [-1.24, 3.1, 29.84], [0.64, 4.28, 29.44], [-4.39, 2.29, 29.1], [-0.74, 1.24, 27.28], [-2.53, 3.47, 27.26], [-4.4, 2.29, 25.45], [0.63, 4.28, 25.08], [-1.23, 3.09, 24.74], [-4.96, 4.17, 22.86], [-3.14, 1.92, 23.01], [-1.26, 3.1, 21.26], [0.54, 4.3, 20.77], [-4.24, 2.25, 20.43], [-9.07, 10.5, 31.55], [-7.22, 8.25, 31.77], [-7.23, 3.1, 29.84], [-5.35, 4.28, 29.44], [-8.58, 8.64, 29.1], [-4.93, 7.59, 27.28], [-8.53, 3.47, 27.26], [-8.59, 8.65, 25.45], [-5.36, 4.28, 25.08], [-7.24, 3.1, 24.72], [-9.14, 10.52, 22.85], [-7.21, 8.24, 22.77], [-7.1, 3.06, 20.76], [-5.2, 4.24, 20.6], [-8.61, 8.67, 20.31], [-3.98, 7.32, 31.55], [-2.13, 5.07, 31.77], [-0.34, 6.28, 29.84], [-0.26, 1.1, 29.44], [-3.49, 5.46, 29.1], [0.16, 4.42, 27.28], [-1.64, 6.65, 27.26], [-3.5, 5.47, 25.45], [-0.27, 1.1, 25.08], [-0.33, 6.27, 24.74], [-4.05, 7.34, 22.86], [-2.24, 5.09, 23.01], [-0.36, 6.27, 21.26], [-0.36, 1.12, 20.76], [-3.35, 5.43, 20.45]], "relaxed_positions_A": [[-12.58, 7.37, 6.63], [-12.58, 10.78, 7.07], [-10.78, 8.85, 9.26], [-12.58, 5.91, 9.74], [-12.58, 10.37, 12.1], [-10.78, 7.44, 12.55], [-12.58, 5.5, 14.78], [-12.47, 8.87, 15.01], [-10.72, 7.51, 17.94], [-9.9, 10.77, 18.05], [-8.98, 7.37, 6.63], [-10.79, 4.43, 7.07], [-7.19, 8.85, 9.26], [-8.99, 5.91, 9.74], [-8.99, 10.37, 12.1], [-7.19, 7.44, 12.55], [-9.12, 5.55, 14.83], [-8.95, 8.93, 15.17], [-7.46, 6.75, 17.5], [-8.56, 3.57, 17.74], [-5.39, 7.37, 6.63], [-7.19, 4.43, 7.07], [-5.39, 2.49, 9.26], [-5.39, 5.91, 9.74], [-7.19, 4.01, 12.1], [-3.59, 7.44, 12.55], [-5.41, 5.63, 14.79], [-5.32, 9.05, 15.09], [-4.13, 7.37, 17.85], [-5.26, 4.24, 17.95], [0.0, 1.01, 6.63], [-0.0, 4.43, 7.07], [-14.38, 8.85, 9.26], [-14.38, 12.27, 9.74], [0.0, 4.01, 12.1], [-14.38, 7.44, 12.55], [-14.48, 11.98, 15.02], [0.13, 2.67, 15.29], [-14.12, 6.92, 17.43], [-13.16, 10.04, 17.69], [-1.79, 7.37, 6.63], [-3.6, 4.43, 7.07], [-1.8, 2.49, 9.26], [-1.8, 5.91, 9.74], [-3.59, 4.01, 12.1], [-1.8, 1.08, 12.55], [-1.87, 5.53, 14.98], [-3.53, 2.57, 15.36], [-1.43, 1.42, 18.29], [-0.51, 4.6, 18.32], [1.12, 4.15, 31.34], [-13.2, 8.26, 31.56], [-11.42, 9.46, 29.63], [-9.53, 10.64, 29.23], [-14.56, 8.65, 28.88], [-10.91, 7.6, 27.07], [-12.71, 9.84, 27.05], [-14.57, 8.65, 25.24], [-9.55, 10.65, 24.87], [-11.42, 9.46, 24.48], [1.17, 4.13, 22.71], [-13.22, 8.26, 22.64], [-11.46, 9.47, 20.69], [-9.59, 10.66, 20.46], [-14.69, 8.7, 20.13], [-9.96, 7.32, 31.34], [-8.11, 5.08, 31.56], [-6.32, 6.28, 29.63], [-4.44, 7.46, 29.23], [-9.47, 5.47, 28.88], [-5.82, 4.42, 27.07], [-7.61, 6.66, 27.05], [-9.48, 5.47, 25.24], [-4.45, 7.47, 24.87], [-6.33, 6.28, 24.49], [-10.0, 7.34, 22.64], [-8.1, 5.08, 22.58], [-6.21, 6.26, 20.55], [-4.28, 7.42, 20.38], [-9.49, 5.48, 20.12], [0.22, 0.97, 31.34], [-12.3, 11.44, 31.56], [-12.31, 6.28, 29.63], [-10.43, 7.46, 29.23], [-13.66, 11.83, 28.88], [-10.01, 10.78, 27.07], [-13.61, 6.66, 27.05], [-13.67, 11.83, 25.24], [-10.44, 7.47, 24.87], [-12.31, 6.28, 24.48], [0.28, 0.95, 22.71], [-12.32, 11.44, 22.64], [-12.36, 6.31, 20.67], [-10.47, 7.48, 20.42], [-13.78, 11.87, 20.13], [-4.87, 4.15, 31.34], [-3.02, 1.9, 31.56], [-1.23, 3.1, 29.63], [0.66, 4.28, 29.23], [-4.38, 2.29, 28.88], [-0.72, 1.24, 27.07], [-2.52, 3.48, 27.05], [-4.39, 2.29, 25.24], [0.64, 4.29, 24.87], [-1.22, 3.1, 24.51], [-4.91, 4.16, 22.64], [-3.14, 1.93, 22.76], [-1.22, 3.1, 21.05], [0.57, 4.31, 20.53], [-4.22, 2.25, 20.19], [-9.06, 10.5, 31.34], [-7.21, 8.26, 31.56], [-7.22, 3.1, 29.63], [-5.34, 4.28, 29.23], [-8.57, 8.65, 28.88], [-4.92, 7.6, 27.07], [-8.51, 3.48, 27.05], [-8.58, 8.65, 25.24], [-5.35, 4.29, 24.87], [-7.23, 3.11, 24.48], [-9.11, 10.52, 22.65], [-7.21, 8.25, 22.58], [-7.11, 3.06, 20.59], [-5.19, 4.24, 20.39], [-8.59, 8.68, 20.11], [-3.97, 7.32, 31.34], [-2.12, 5.08, 31.56], [-0.33, 6.28, 29.63], [-0.24, 1.1, 29.23], [-3.48, 5.47, 28.88], [0.17, 4.42, 27.07], [-1.62, 6.66, 27.05], [-3.49, 5.47, 25.24], [-0.26, 1.11, 24.87], [-0.32, 6.28, 24.51], [-4.01, 7.34, 22.64], [-2.24, 5.11, 22.77], [-0.32, 6.28, 21.05], [-0.33, 1.13, 20.52], [-3.33, 5.43, 20.22]], "largest_force_eV_per_A": 0.026}, "notes_on_the_results": {"warnings": ["The joined cell has rearranged, moving an atom of Ho in Ho by 1.4 Å, and another search could end elsewhere."]}, "run_times": ["structure search with the learned potential PET-MAD and D3 (140 atoms): 258 s on 16 vCPUs (AMD EPYC).", "r²SCAN+rVV10 relaxation of a slab in our DFT code, 5 runs (50 to 140 atoms): 144 to 2,192 s each on 16 vCPUs (AMD EPYC, Intel Xeon).", "r²SCAN+rVV10 single point of a slab in our DFT code, 5 runs (50 to 140 atoms): 69 to 1,116 s each on 16 vCPUs (AMD EPYC, Intel Xeon)."]}